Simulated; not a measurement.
{"material": "PdCu₃ on GaN(0001)", "family": "contacts to nitride semiconductors", "design": {"semiconductor": "GaN", "face": "(0001)", "contact": "PdCu3"}, "name": "PdCu₃ on GaN(0001)", "semiconductor": "GaN", "semiconductor_face": "(0001)", "contact": "PdCu3", "contact_structure": "relaxed from COD 5910109", "contact_space_group": "Pm-3m", "spin": "none, so any magnetic order is left out", "terminating_element": null, "segregated_element": null, "method": "Periodic cells of alternating semiconductor and contact, each with two interfaces and its own orientation of the contact, which takes the strain. The learned potential PET-MAD chose each cell's endings and arrangement. Our DFT code then relaxed all but the semiconductor's middle in r²SCAN (PAW, 480 eV). A barrier joins r²SCAN's Fermi level to the bulk's HSE06 band edges through the electrostatic potential in that middle, with spin–orbit coupling in the valence edge. It is the named face's, and the interface energy is the mean of that face's and the opposite one's. The interface energy is against the bulk semiconductor and the strained contact, whose strain energy is the learned potential's, at the chemical potentials given, which are in the middle of any range that is left free, and against the pure element for any added atoms. That with no reservoir has each cell at the potentials that favour it least, of those that the two crystals allow. A relaxation has settled once its forces are under 0.12 eV/Å and the next step promises under 0.03 eV, or once they are under 0.35 eV/Å and two steps have gained under 0.03 eV.", "check_against_measurements": {"summary": "This method failed its comparison with measurements on such contacts. Against published electron barriers of 13 contacts on GaN and AlN, it was 1.16 eV off (root mean square), though studies of n-type and p-type layers differ by more than that among themselves. Within one study, the difference between two contacts was 1.00 eV off, which is worse than the 0.42 eV of predicting none. AlGaN₂, BN, most compounds and interface energies are unchecked. That comparison came before the search was made to favour stoichiometric faces, and a rerun of most of its cases was still worse than predicting none. The calculated gaps of GaN and AlN are 3.15 and 5.61 eV, against a measured 3.43 (Liu et al., MRS Proceedings) and 6.02 (Physical Review B 82, 075208, 2010). So these values are this method's, and aren't known to be a real contact's.", "properties": {}}, "notes": ["with one cell, the barrier is that of the arrangement found, and another search could give a different one", "on this polar face the barrier is rough, as the potential's slope in the semiconductor's middle is followed in a straight line to the face", "every interface is clean and at 0 K; the search lets the outer 3 to 4 Å of each crystal mix, which for a reactive metal can take up most or all of the contact, as that may be only 11 Å thick", "the search is short and can miss the lowest arrangement, and the barriers have no image lowering or band bending", "the k-mesh is shifted to leave out the zone's centre, so states at a band's very edge aren't sampled; a negative barrier means that the Fermi level lies in the band, and its size is rough", "VASP supplied the band edges' small steps from the k-mesh to the true extrema, and the spin–orbit shift", "in choosing the cells, any more or less N than a stoichiometric face has was priced at whichever end of the semiconductor's range of chemical potentials favours it least", "the search could add or remove outer atoms, so the element that meets the contact needn't be the one that usually ends this face"], "electron_barrier_eV": 1.26, "hole_barrier_eV": 1.9, "hse06_band_gap_eV": 3.15, "interface_energy_J_per_m2": 1.47, "interface_energy_with_no_reservoir_J_per_m2": 1.47, "values_are": "means over the cells", "cells_without_a_result": 0, "barrier_standard_error_eV": 0.27, "barrier_standard_error_is": "from the 0.27 eV by which such a contact's cells usually scatter", "chemical_potentials_against_the_elements_eV": {"Ga": -0.65, "N": -0.65, "Pd": -0.2, "Cu": -0.07}, "cells": [{"contact_face": "(100)", "contact_strains_percent": [6.3, 2.3], "area_angstrom2": 44.0, "formula": "Cu36Ga45N45Pd12", "electron_barrier_eV": 1.26, "hole_barrier_eV": 1.9, "interface_energy_J_per_m2": 1.47, "rough_electron_barrier_at_the_opposite_face_eV": 2.0, "k_mesh": [6, 4, 1], "largest_force_eV_per_angstrom": 0.045, "relaxation_settled": true, "thickest_mixed_layer_angstrom": 0.0, "contact_atoms": 48, "contact_atoms_over_3.6_angstrom_from_the_semiconductors": 36, "structure_from_the_learned_potential": {"lattice_angstrom": [[0.0, 5.523, 0.0], [-7.971, -2.761, 0.0], [-3.03, -0.977, 37.485]], "species": ["Cu", "Cu", "Cu", "Pd", "Pd", "Pd", "Cu", "Cu", "Cu", "Cu", "Cu", "Cu", "N", "N", "N", "N", "N", "Ga", "Ga", "Ga", "Ga", "Ga", "N", "N", "N", "N", "N", "Ga", "Ga", "Ga", "Ga", "Ga", "N", "N", "N", "N", "N", "Ga", "Ga", "Ga", "Ga", "Ga", "N", "N", "N", "N", "N", "Ga", "Ga", "Ga", "Ga", "Ga", "N", "N", "N", "N", "N", "Ga", "Ga", "Ga", "Ga", "Ga", "N", "N", "N", "N", "N", "Ga", "Ga", "Ga", "Ga", "Ga", "N", "N", "N", "N", "N", "Ga", "Ga", "Ga", "Ga", "Ga", "N", "N", "N", "N", "N", "Ga", "Ga", "Ga", "Ga", "Ga", "N", "N", "N", "N", "N", "Ga", "Ga", "Ga", "Ga", "Ga", "Pd", "Pd", "Pd", "Cu", "Cu", "Cu", "Cu", "Cu", "Cu", "Cu", "Cu", "Cu", "Pd", "Cu", "Pd", "Cu", "Pd", "Cu", "Cu", "Cu", "Cu", "Cu", "Cu", "Cu", "Pd", "Cu", "Pd", "Cu", "Pd", "Cu", "Cu", "Cu", "Cu", "Cu", "Cu", "Cu"], "cartesian_positions_angstrom": [[-4.781, -1.274, -14.263], [-7.428, 1.438, -14.277], [-2.134, 1.439, -14.277], [-4.78, 1.447, -14.256], [-7.445, -1.302, -14.264], [-2.116, 4.221, -14.263], [-6.033, 2.919, -12.493], [-3.529, 2.92, -12.49], [-3.387, 0.104, -12.536], [-6.177, 0.103, -12.536], [-0.633, -0.03, -12.523], [-0.957, 2.733, -12.524], [-4.78, 2.774, -10.783], [0.004, 5.521, -10.677], [-1.592, 2.76, -10.677], [-3.187, -0.014, -10.634], [-6.371, -0.014, -10.633], [-3.183, 1.822, -10.064], [-6.374, 1.822, -10.063], [-4.779, -0.935, -10.053], [-7.964, -0.935, -10.05], [-1.594, 4.588, -10.049], [-6.368, 1.848, -8.099], [-3.193, 1.847, -8.1], [-4.78, -0.929, -8.087], [-1.589, 4.602, -8.084], [-0.001, 1.841, -8.084], [-6.374, 0.001, -7.471], [-3.187, 0.001, -7.47], [-7.967, -2.76, -7.464], [-1.594, 2.762, -7.464], [-4.78, 2.762, -7.456], [-6.375, 0.002, -5.509], [-3.188, 0.002, -5.509], [-4.782, 2.76, -5.502], [0.002, -0.002, -5.505], [-1.594, 2.76, -5.506], [0.003, 1.841, -4.875], [-4.781, -0.918, -4.874], [-6.376, 1.84, -4.872], [-1.594, 4.602, -4.875], [-3.186, 1.841, -4.872], [0.0, 1.841, -2.917], [-4.783, -0.92, -2.917], [-6.377, 1.841, -2.917], [-1.594, 4.602, -2.917], [-3.188, 1.841, -2.917], [-6.377, 0.0, -2.277], [-3.188, 0.0, -2.277], [-4.783, 2.761, -2.277], [0.0, 0.0, -2.277], [-1.594, 2.761, -2.277], [-6.377, 0.0, -0.32], [-3.188, 0.0, -0.32], [-4.783, 2.761, -0.32], [0.0, 0.0, -0.32], [-1.594, 2.761, -0.32], [0.0, 1.841, 0.32], [-4.783, -0.92, 0.32], [-6.377, 1.841, 0.32], [-1.594, 4.602, 0.32], [-3.188, 1.841, 0.32], [0.0, 1.841, 2.277], [-4.783, -0.92, 2.277], [-6.377, 1.841, 2.277], [-1.594, 4.602, 2.277], [-3.188, 1.841, 2.277], [-6.377, 0.0, 2.917], [-3.188, 0.0, 2.917], [-4.783, 2.761, 2.917], [0.0, 0.0, 2.917], [-1.594, 2.761, 2.917], [-6.378, -0.002, 4.876], [-3.188, -0.002, 4.874], [-4.784, 2.76, 4.874], [-0.0, 0.0, 4.874], [-1.595, 2.76, 4.875], [-0.001, 1.84, 5.509], [-4.783, -0.922, 5.505], [-6.379, 1.84, 5.504], [-1.592, 4.602, 5.505], [-3.189, 1.839, 5.504], [-6.382, 1.84, 7.463], [-1.59, 4.602, 7.466], [-3.19, 1.836, 7.465], [-0.002, 1.841, 7.472], [-4.783, -0.927, 7.467], [-4.788, 2.752, 8.087], [-3.185, -0.006, 8.088], [-6.375, 0.003, 8.089], [-1.601, 2.765, 8.092], [0.0, 0.0, 8.102], [-6.37, 0.0, 10.052], [-1.609, 2.764, 10.057], [-3.189, -0.024, 10.054], [-7.969, 2.766, 10.072], [-4.789, 2.731, 10.056], [-4.78, -0.934, 10.706], [-0.008, 1.856, 10.717], [-3.199, 1.826, 10.734], [-1.577, 4.598, 10.778], [-6.392, 1.83, 10.795], [-5.156, 3.209, 12.828], [-2.501, 0.483, 12.841], [-7.81, 0.548, 12.839], [-7.812, -2.242, 12.927], [-2.501, 3.245, 12.937], [-5.155, 0.468, 12.953], [-6.483, -0.908, 14.574], [-1.166, 1.865, 14.578], [-3.836, -0.909, 14.593], [-1.176, 4.635, 14.603], [-3.819, 1.866, 14.606], [-6.482, 1.88, 14.612], [-2.498, 0.481, 16.329], [-2.495, 3.242, 16.328], [-7.81, 0.472, 16.318], [-7.813, -2.276, 16.33], [-5.153, 3.248, 16.336], [-5.156, 0.478, 16.322], [-3.828, 1.86, 18.05], [-1.169, 1.863, 18.05], [-1.167, 4.619, 18.046], [-6.485, 1.858, 18.047], [-6.485, -0.898, 18.051], [-3.824, -0.898, 18.053], [-2.494, 0.481, 19.771], [-2.496, 3.241, 19.772], [-7.811, 0.479, 19.772], [-7.811, -2.283, 19.77], [-5.155, 3.242, 19.771], [-5.156, 0.48, 19.772], [-3.83, 1.859, 21.498], [-1.167, 1.86, 21.503], [-1.165, 4.623, 21.504], [-6.487, 1.864, 21.504], [-6.484, -0.903, 21.502], [-3.822, -0.901, 21.498]]}, "structure_relaxed_in_r2scan": {"lattice_angstrom": [[0.0, 5.523, 0.0], [-7.971, -2.761, 0.0], [-3.03, -0.98, 37.439]], "species": ["Cu", "Cu", "Cu", "Pd", "Pd", "Pd", "Cu", "Cu", "Cu", "Cu", "Cu", "Cu", "N", "N", "N", "N", "N", "Ga", "Ga", "Ga", "Ga", "Ga", "N", "N", "N", "N", "N", "Ga", "Ga", "Ga", "Ga", "Ga", "N", "N", "N", "N", "N", "Ga", "Ga", "Ga", "Ga", "Ga", "N", "N", "N", "N", "N", "Ga", "Ga", "Ga", "Ga", "Ga", "N", "N", "N", "N", "N", "Ga", "Ga", "Ga", "Ga", "Ga", "N", "N", "N", "N", "N", "Ga", "Ga", "Ga", "Ga", "Ga", "N", "N", "N", "N", "N", "Ga", "Ga", "Ga", "Ga", "Ga", "N", "N", "N", "N", "N", "Ga", "Ga", "Ga", "Ga", "Ga", "N", "N", "N", "N", "N", "Ga", "Ga", "Ga", "Ga", "Ga", "Pd", "Pd", "Pd", "Cu", "Cu", "Cu", "Cu", "Cu", "Cu", "Cu", "Cu", "Cu", "Pd", "Cu", "Pd", "Cu", "Pd", "Cu", "Cu", "Cu", "Cu", "Cu", "Cu", "Cu", "Pd", "Cu", "Pd", "Cu", "Pd", "Cu", "Cu", "Cu", "Cu", "Cu", "Cu", "Cu"], "cartesian_positions_angstrom": [[-4.782, -1.271, -14.265], [-7.432, 1.441, -14.267], [-2.13, 1.441, -14.27], [-4.781, 1.452, -14.241], [-7.446, -1.3, -14.249], [-2.118, 4.222, -14.246], [-6.024, 2.914, -12.492], [-3.536, 2.909, -12.489], [-3.388, 0.105, -12.534], [-6.178, 0.101, -12.534], [-0.634, -0.004, -12.51], [-0.958, 2.749, -12.511], [-4.783, 2.772, -10.778], [0.0, 5.527, -10.674], [-1.595, 2.766, -10.675], [-3.192, -0.012, -10.64], [-6.373, -0.012, -10.64], [-3.187, 1.822, -10.067], [-6.378, 1.823, -10.067], [-4.783, -0.934, -10.058], [-7.967, -0.93, -10.05], [-1.598, 4.593, -10.05], [-6.371, 1.845, -8.103], [-3.194, 1.846, -8.103], [-4.782, -0.929, -8.09], [-1.593, 4.602, -8.085], [-0.001, 1.841, -8.085], [-6.375, 0.0, -7.469], [-3.19, 0.0, -7.469], [-7.969, -2.761, -7.464], [-1.596, 2.761, -7.464], [-4.782, 2.761, -7.458], [-6.376, 0.001, -5.508], [-3.189, 0.001, -5.508], [-4.782, 2.76, -5.502], [0.002, -0.001, -5.505], [-1.596, 2.76, -5.504], [0.001, 1.841, -4.876], [-4.782, -0.919, -4.875], [-6.377, 1.84, -4.873], [-1.595, 4.602, -4.876], [-3.188, 1.84, -4.873], [0.0, 1.841, -2.917], [-4.783, -0.92, -2.917], [-6.377, 1.841, -2.917], [-1.594, 4.602, -2.917], [-3.188, 1.841, -2.917], [-6.377, 0.0, -2.277], [-3.188, 0.0, -2.277], [-4.783, 2.761, -2.277], [0.0, 0.0, -2.277], [-1.594, 2.761, -2.277], [-6.377, 0.0, -0.32], [-3.188, 0.0, -0.32], [-4.783, 2.761, -0.32], [0.0, 0.0, -0.32], [-1.594, 2.761, -0.32], [0.0, 1.841, 0.32], [-4.783, -0.92, 0.32], [-6.377, 1.841, 0.32], [-1.594, 4.602, 0.32], [-3.188, 1.841, 0.32], [0.0, 1.841, 2.277], [-4.783, -0.92, 2.277], [-6.377, 1.841, 2.277], [-1.594, 4.602, 2.277], [-3.188, 1.841, 2.277], [-6.377, 0.0, 2.917], [-3.188, 0.0, 2.917], [-4.783, 2.761, 2.917], [0.0, 0.0, 2.917], [-1.594, 2.761, 2.917], [-6.377, 0.001, 4.876], [-3.189, 0.001, 4.875], [-4.783, 2.763, 4.874], [-0.0, 0.002, 4.873], [-1.595, 2.762, 4.875], [-0.001, 1.841, 5.51], [-4.782, -0.92, 5.51], [-6.378, 1.843, 5.506], [-1.593, 4.604, 5.508], [-3.19, 1.842, 5.508], [-6.381, 1.846, 7.461], [-1.591, 4.606, 7.463], [-3.192, 1.842, 7.466], [-0.003, 1.842, 7.468], [-4.781, -0.921, 7.469], [-4.789, 2.758, 8.102], [-3.182, 0.001, 8.1], [-6.378, 0.008, 8.095], [-1.599, 2.768, 8.1], [0.001, 0.001, 8.112], [-6.374, 0.0, 10.045], [-1.602, 2.76, 10.054], [-3.185, -0.014, 10.061], [-7.97, 2.754, 10.074], [-4.788, 2.741, 10.069], [-4.783, -0.916, 10.72], [-0.003, 1.846, 10.729], [-3.192, 1.837, 10.754], [-1.58, 4.588, 10.794], [-6.39, 1.822, 10.809], [-5.158, 3.194, 12.817], [-2.497, 0.472, 12.839], [-7.815, 0.55, 12.826], [-7.812, -2.254, 12.945], [-2.498, 3.238, 12.956], [-5.16, 0.465, 12.959], [-6.484, -0.91, 14.569], [-1.165, 1.864, 14.576], [-3.838, -0.917, 14.588], [-1.174, 4.632, 14.607], [-3.821, 1.858, 14.604], [-6.483, 1.874, 14.611], [-2.5, 0.48, 16.315], [-2.496, 3.24, 16.323], [-7.811, 0.472, 16.305], [-7.814, -2.276, 16.326], [-5.156, 3.245, 16.32], [-5.157, 0.475, 16.318], [-3.829, 1.858, 18.035], [-1.17, 1.862, 18.036], [-1.166, 4.62, 18.032], [-6.485, 1.856, 18.032], [-6.485, -0.897, 18.038], [-3.825, -0.898, 18.038], [-2.496, 0.48, 19.751], [-2.498, 3.24, 19.756], [-7.812, 0.482, 19.753], [-7.812, -2.282, 19.755], [-5.157, 3.24, 19.751], [-5.156, 0.48, 19.758], [-3.827, 1.859, 21.476], [-1.167, 1.862, 21.478], [-1.168, 4.623, 21.479], [-6.486, 1.864, 21.481], [-6.486, -0.902, 21.477], [-3.824, -0.907, 21.475]]}}], "run_times": ["structure search with the learned potential PET-MAD, 3 runs (82 to 187 atoms): 499 to 968 s each on 16 vCPUs (AMD EPYC).", "r²SCAN relaxation in our DFT code (138 atoms): 199 s on 16 vCPUs (AMD EPYC).", "r²SCAN single point in our DFT code (138 atoms): 872 s on 16 vCPUs (AMD EPYC)."]}